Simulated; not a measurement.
{"series": "added S (3/4 for each (1×1) cell), on bare fcc (110) faces of the class: metal", "what_changes": "the material, and with it the slab's cell and thickness", "about": "These values are gathered from the members' own records, and the series may have further members that aren't given here. A pair of members is compared in the methods that have both. The methods disagree on it if two put it in opposite orders, each by more than any stated margin, and it's otherwise too close to tell if one is within that margin. Signs are counted likewise. A percentage is null where the mean size is within the margin. Agreement between methods doesn't show that they're right.", "quantities": [{"quantity": "the mean energy of 1/2 S₂(g) → S(surface), in eV", "methods_and_checks": ["r²SCAN+rVV10, on the lowest structures that a search on learned potentials and DFT's relaxations found. A mean or a change counts from the starting surface. RPBE and rev-vdW-DF2 are single points on the r²SCAN+rVV10 structures and lattice, and of those only rev-vdW-DF2 has dispersion. The cell keeps the untreated lattice, so a modified layer can be strained. Energies have no zero-point, thermal or spin–orbit terms, and none is a barrier. Against measurements, r²SCAN+rVV10 overbound atoms on metals by a mean 12% of their bonds (28% for halogens), where RPBE erred by 5%, and its shifts of levels were off by 38%. Both missed our marks."], "members": [{"member": "bare Al(110), at 6.7 per nm²", "note": "Back bonds broken in the cell: 14. Added atoms that lie beneath a neighbour: 0. Atoms other than H, N, O, S and halogens that lie over 1.2 Å from the starting places that they best match: 4 Al (up to 2.4 Å).", "r²SCAN+rVV10": -2.74, "RPBE": -2.23, "rev-vdW-DF2": -2.62}, {"member": "bare Cu(110), at 8.4 per nm²", "note": "Back bonds broken in the cell: 14. Added atoms that lie beneath a neighbour: 0. Atoms other than H, N, O, S and halogens that lie over 1.2 Å from the starting places that they best match: 2 Cu (up to 5.3 Å; 2 lifted by over 1.5 Å, and at most 1.8). New bonds among the surface's own atoms: 4 Cu–Cu.", "r²SCAN+rVV10": -2.3, "RPBE": -1.52, "rev-vdW-DF2": -2.04}], "agreement": {"margin": 0.03, "all methods": {"on_each_member's_sign": {"agree": 2, "disagree": 0}, "on_each_pair's_order": {"agree": 1, "disagree": 0}}, "RPBE against r²SCAN+rVV10": {"on_each_member's_sign": {"agree": 2, "disagree": 0}, "on_each_pair's_order": {"agree": 1, "disagree": 0}, "mean_difference": 0.645, "mean_absolute_difference_as_percent_of_the_mean_size": 25.6, "mean_absolute_difference_in_changes_between_members_as_percent_of_their_mean_size": 61.4}, "rev-vdW-DF2 against r²SCAN+rVV10": {"on_each_member's_sign": {"agree": 2, "disagree": 0}, "on_each_pair's_order": {"agree": 1, "disagree": 0}, "mean_difference": 0.19, "mean_absolute_difference_as_percent_of_the_mean_size": 7.5, "mean_absolute_difference_in_changes_between_members_as_percent_of_their_mean_size": 31.8}}}, {"quantity": "the change of the work function, in eV", "methods_and_checks": ["r²SCAN+rVV10, on the lowest structures that a search on learned potentials and DFT's relaxations found. A mean or a change counts from the starting surface. RPBE and rev-vdW-DF2 are single points on the r²SCAN+rVV10 structures and lattice, and of those only rev-vdW-DF2 has dispersion. The cell keeps the untreated lattice, so a modified layer can be strained. Energies have no zero-point, thermal or spin–orbit terms, and none is a barrier. Against measurements, r²SCAN+rVV10 overbound atoms on metals by a mean 12% of their bonds (28% for halogens), where RPBE erred by 5%, and its shifts of levels were off by 38%. Both missed our marks. A rebuilt layer's shift of levels depends on the structure that its search ended in, which all the methods share. In 76 such layers a second search moved it by a mean 22% (0.24 eV) in r²SCAN+rVV10, and by up to 2 eV, with a change of sign. It moved 78 plain overlayers' shifts by a mean 4%, and seven of those by 0.05 to 0.5 eV."], "members": [{"member": "bare Al(110), at 6.7 per nm²", "r²SCAN+rVV10": 0.14, "RPBE": 0.18, "rev-vdW-DF2": 0.22}, {"member": "bare Cu(110), at 8.4 per nm²", "r²SCAN+rVV10": 0.78, "RPBE": 0.74, "rev-vdW-DF2": 0.64}], "agreement": {"margin": 0.03, "all methods": {"on_each_member's_sign": {"agree": 2, "disagree": 0}, "on_each_pair's_order": {"agree": 1, "disagree": 0}}, "RPBE against r²SCAN+rVV10": {"on_each_member's_sign": {"agree": 2, "disagree": 0}, "on_each_pair's_order": {"agree": 1, "disagree": 0}, "mean_difference": 0.0, "mean_absolute_difference_as_percent_of_the_mean_size": 8.7, "mean_absolute_difference_in_changes_between_members_as_percent_of_their_mean_size": 12.5}, "rev-vdW-DF2 against r²SCAN+rVV10": {"on_each_member's_sign": {"agree": 2, "disagree": 0}, "on_each_pair's_order": {"agree": 1, "disagree": 0}, "mean_difference": -0.03, "mean_absolute_difference_as_percent_of_the_mean_size": 23.9, "mean_absolute_difference_in_changes_between_members_as_percent_of_their_mean_size": 34.4}}}]}